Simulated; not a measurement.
{"formula": "GaV4S8", "space_group": "F-43m", "property": "a calculation that gave no result", "of": "relaxed structure and ground state", "method": {"name": "r²SCAN-L", "program": "VASP 6.6.1", "in_general": "The crystal is relaxed with density functional theory in VASP, a plane-wave PAW code, using r²SCAN-L, a meta-GGA functional that takes the density's Laplacian in place of the orbitals' kinetic energy, with spin. DFT starts from a learned potential's guess (PET-MAD or PET-OMat) where that lies near the starting structure, and from the starting structure too where the guess goes far. A few collinear magnetic orders are tried wherever a moment survives, and the relaxation keeps the starting symmetry unless such an order lowers it. All this is at 0 K, for perfectly ordered crystals, without zero-point energy, spin–orbit coupling, a Hubbard U or long-range dispersion forces. VASP gives the energies, forces and stresses, and our own optimiser moves the atoms and the cell, with the stress corrected for the finite cutoff. With moments it converges badly in VASP at these settings. In our tests on 16 small magnets a tenth of its runs failed, and only four crystals had a result after four or more hours on 16 CPUs. Four elements that it doesn't take here converged in it to energies that seem too low by over 0.1 eV per atom, and a compound could do the same."}, "notes": ["Its times may leave out other runs that it had begun."], "structure": {"relaxed_in": null, "starting_structure": "a measured one from the Crystallography Open Database", "before_relaxation": {"space_group": "F-43m", "cell": {"a": 9.661}, "sites": [["Ga", "4a", 0, 0, 0], ["V", "16e", 0.394, 0.394, 0.394], ["S", "16e", 0.1358, 0.1358, 0.1358], ["S", "16e", 0.6293, 0.6293, 0.6293]]}}, "notes_on_the_results": {"notes": ["The electrons settled in another state when the bands were calculated."]}, "run_times": {"this_calculation": ["VASP, r²SCAN-L single point, 13 runs (13 atoms, light settings): from 2.6 min (5×5×5 k-mesh) to 60 min (4×4×4 k-mesh, spin-polarised) on 4 vCPUs, summing to 2.8 h.", "VASP, r²SCAN-L single point, 18 runs (spin-polarised): from 4.5 min (13 atoms, 5×5×5 k-mesh, light settings) to 83 min (26 atoms, 75 k-points) on 16 vCPUs, summing to 6.2 h.", "The learned potential PET-OMat, finite-difference Hessian to precondition DFT's relaxation, 9 runs: from 9 s (13 atoms) to 13 s (26 atoms) on 4 vCPUs (AMD EPYC), summing to 98 s.", "VASP, r²SCAN-L relaxation, 5 runs (13 atoms, spin-polarised): from 1.7 h (5×5×5 k-mesh, 9 steps) to 2.6 h (5×5×5 k-mesh, 14 steps) on 16 vCPUs (AMD EPYC), summing to 10 h.", "VASP, r²SCAN-L relaxation, with its SCF unconverged, 7 runs (spin-polarised): from 36 min to 5.5 h (both of those: 13 atoms, 5×5×5 k-mesh) on 16 vCPUs (AMD EPYC), summing to 18 h.", "VASP, r²SCAN-L relaxation, with its SCF unconverged, 2 runs (26 atoms, 75 k-points, spin-polarised): 88 min to 1.8 h each on 32 vCPUs (AMD EPYC).", "VASP, check of an input that wasn't run, unfinished, 5 runs: 1 to 3 s each on 16 vCPUs (AMD EPYC), summing to 10 s.", "VASP, check of an input that wasn't run, unfinished: 2 s on 32 vCPUs (AMD EPYC).", "VASP, r²SCAN-L single point, with its SCF unconverged, 2 runs (26 atoms, 96 k-points, spin-polarised): 3.5 to 3.7 h each on 16 vCPUs (AMD EPYC).", "VASP, r²SCAN-L single point with band energies, 3 runs (13 atoms, 200 k-points, bands at 66 k-points, spin-polarised): 19 to 43 min each on 16 vCPUs (AMD EPYC), summing to 87 min.", "Together these used 807 vCPU-hours."]}}